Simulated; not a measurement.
{"formula": "TlCrTe2", "space_group": "P-3m1", "property": "magnetocrystalline anisotropy and orbital moments", "method": {"name": "r²SCAN with spin–orbit coupling, in the projected form, by second variation, summed by tetrahedra", "program": "dft", "known_error": "On 20 ferromagnetic metals in our tests, given their measured structures and orders, it had the measured easy direction for 16 and the anisotropy constant within a factor of two for 10, but another order can reverse its sign. r²SCAN has no unique form for spins that can tilt. On 60 random magnets with small cells, in the DFT code but with smearing, older PAW data and coarser k-meshes, the spin–orbit part in its multicollinear form, which we trust less, differed from the projected form's by a median of 21%, and had the other sign for 6. In the projected form, second variation came within 10% of self-consistent runs for 56 of the 58 of those that had both."}, "notes": ["With so heavy an element, second variation can be a third off a self-consistent result.", "The anisotropy is for 0 K, and includes the dipolar energy. We haven't tested the orbital moments against measurements.", "The remaining notes are on the crystal's structure and ground state.", "r²SCAN+rVV10 can give a metal moments that are too large, or that the real one lacks, and can choose the wrong order."], "caution": "The crystal's structure or ground state is in some doubt; see the notes after the results.", "values": {"anisotropy_constant_MJ_per_m3": 1.28, "anisotropy_energy_meV_per_magnetic_atom": 0.91, "easy_axis": "c", "direction_is_clear_of_the_k_point_error": true, "orbital_moments_μB": {"spins along c": {"Tl": 0.014, "Cr": 0.023, "Te": 0.019}, "spins along a": {"Tl": 0.002, "Cr": 0.017, "Te": 0.016}}}, "structure": {"cell": {"a": 4.078, "c": 7.891}, "sites": [["Tl", "1a", 0, 0, 0], ["Cr", "1b", 0, 0, 0.5], ["Te", "2d", "1/3", "2/3", 0.3153]], "relaxed_in": "r²SCAN+rVV10", "starting_structure": "a calculated one from the Materials Project"}, "ground_state": {"method": "r²SCAN+rVV10", "program": "dft", "energy_above_hull_meV_per_atom": 0, "magnetic_order": "antiferromagnetic", "kind_of_order_is_decided_in_this_method": false}, "notes_on_the_results": {"notes": ["In the calculated order, spins are parallel out to 7.06 Å, and opposed in half of the Cr–Cr pairs at 7.89 Å and in none at 8.16 Å. The real crystal's pattern can be another.", "Spin–orbit coupling is added to the collinear state by second variation. In r²SCAN the spin moments within atomic spheres are Cr ±3.24, Te ±0.14 μB.", "The easy axis is c. Spins at right angles to it, along a, cost 0.91 meV per magnetic atom more, so K = 1.28 MJ/m³, to within about 0.07 from the k-points and how they are summed.", "In meV per magnetic atom, the energy along a less that along c is made of +0.88 from spin–orbit coupling in second variation with smearing, +0.10 from removing the smearing and −0.07 from the dipolar fields between the atoms (without a sample's shape). Half the change in each element's spin–orbit energy is Tl +0.61, Cr +0.02, Te +0.29. That splits what two elements cause together equally between them, and would add up to the first part if second order were exact.", "Orbital moments are means over a site's atoms, projected on orthogonalised (Löwdin) atomic orbitals, in second variation, and positive where parallel to the atom's spin.", "The dipolar part is summed over the spin density of the run without spin–orbit coupling. It leaves out each atom's field on itself, taking an atom to be all the points that lie nearest to it.", "In its projected form, r²SCAN sees the spin density only along the direction that is being tested, so a tilt of the spins away from that direction has no exchange field.", "The finest k-mesh has 1,152 points. The directions' energies are summed on it by tetrahedra, which have no smearing but converge more slowly with the k-mesh. The density, the spin and orbital moments and the elements' shares have a Gaussian smearing of 0.1 eV. The PAW data and the cutoff, of 528 eV, are the defaults of the DFT code.", "The remaining notes are on the crystal's structure and ground state.", "The magnetic order is undecided, since the lowest states are too close to rank with confidence."]}, "run_times": {"this_property": ["r²SCAN single point (16 atoms, 144 k-points, spin-polarised): 40 s on 8 vCPUs (Intel Xeon).", "NumPy and SciPy, dipolar sum over the spin density: 11 s on 8 vCPUs (Intel Xeon).", "r²SCAN single point with force-theorem magnetic anisotropy, continued from the converged state (16 atoms, 144 k-points, 1,152-point k-mesh for the non-self-consistent bands, spin-polarised): 7.2 min on 8 vCPUs (Intel Xeon).", "Together these used 65 vCPU-minutes."]}}